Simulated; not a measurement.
{"material": "R-3c GaF₃(10-14) on P3₁21 Te(10-10)", "family": "junctions of semiconductors and insulators", "design": {"substrate": "Te", "film": "GaF3", "fit": 1}, "method": "One abrupt interface between two stoichiometric slabs in vacuum, at 0 K, with the film strained to the substrate. Indices are on the axes of each space group's standard setting. Each crystal was relaxed beforehand in r²SCAN+rVV10 in VASP. The learned potential PET-MAD ranked its faces and endings, and with D3 chose the arrangement, and but for magnetic metals and some other magnets set the film's thinning and inner displacements and each slab's far face, which DFT holds as they are. r²SCAN+rVV10 in our DFT code (PAW, 480 eV, dipole correction) relaxed up to 6 Å on each side of the interface, and the same atoms of each slab alone, for up to three pairs of endings. The values are those of the pair with the highest work of separation less the cost of its two cuts, which is the potential's less what the bare slabs gain in DFT. Band edges are those of the unstrained bulk crystals in HSE06, plus any spin–orbit shift from r²SCAN in VASP, lined up by the atoms' potentials in each slab's middle, and followed to the interface along any field there.", "check_against_measurements": {"summary": "The valence offsets were compared with published measurements on 103 pairs, whatever face was measured, and the conduction offsets on 40, many of them derived from measured gaps. They were 0.91 and 0.93 eV off (root mean square). Half of the valence offsets were within 0.38 eV, but 19 missed by over 1 eV, and the worst by 3.9 eV. Sorted afterwards, those with a face that is said to be made neutral by a partly filled plane, or with a warning of a field, did no better than predicting no change, and those with a gap of over 6 eV were about 1.2 eV off. The work and the dipole are unchecked. About a fifth of the library was added after this comparison: most of its magnets, ordered alloys and semimetals, every crystal of over 24 atoms, and those with Pr, Nd or a noble gas.", "properties": {"valence offset": {"bar": "missed, with a mean error in a change of 0.92 eV, against a bar of 0.35 and 1.76 for predicting no change", "least_change_taken_as_resolved": "0.95 eV"}, "conduction offset": {"bar": "missed, with a mean error in a change of 0.70 eV, against a bar of 0.35 and 1.42 for predicting no change", "least_change_taken_as_resolved": "0.95 eV"}}}, "known_limit": "Our DFT code often warns that a k-mesh, which is shifted off Γ, lacks the crystal's symmetry. For 107 bulk crystals with that warning, the HSE06 gaps were within 0.1 eV of VASP's. Its effect on the slabs is untested.", "warnings": ["Nothing tests how far the two crystals would react in time, or whether this interface could be grown. Other faces, endings or oxygen contents can give very different values."], "caution": "Some of these results are doubtful; see the notes after them.", "substrate": {"formula": "Te", "space_group": "P3_121", "lattice_lengths_A": [4.467, 4.467, 5.95], "face": "(10-10)", "cells_in_the_ending": 1, "outer_planes_before_relaxing": "Te, Te at 1.0 Å, Te at 2.1 Å", "hse06_gap_eV": 0.41, "r2scan_rvv10_gap_without_spin_orbit_coupling_eV": 0.34, "spin_orbit_coupling_included": true, "bare_ionisation_energy_eV": 4.7, "bare_electron_affinity_eV": 4.29}, "film": {"formula": "GaF3", "space_group": "R-3c", "lattice_lengths_A": [4.829, 4.829, 13.186], "face": "(10-14)", "cells_in_the_ending": 1, "outer_planes_before_relaxing": "F₂, Ga₂F₂ at 0.9 Å, F₂ at 1.9 Å, F₂ at 2.6 Å", "on_the_relaxed_bare_face": "each element's outermost atom lies at a depth of 0.0 Å for F and 1.6 Å for Ga", "note": "The lattice lengths are the unstrained crystal's, and the bare levels the strained film's.", "hse06_gap_eV": 7.76, "r2scan_rvv10_gap_without_spin_orbit_coupling_eV": 6.19, "spin_orbit_coupling_included": true, "bare_ionisation_energy_eV": 13.7, "bare_electron_affinity_eV": 5.94}, "fit": "3 cells of GaF₃(10-14) on 4 of Te(10-10), with [3-2-1-1] along [1-210], in 106.3 Å² and 240 atoms; the film is strained by +4.7% and −1.3% in the plane and −0.9% along its normal", "values": {"valence_offset_eV": -6.91, "conduction_offset_eV": 0.44, "work_of_separation_J_per_m2": 0.31, "shortest_distance_across_A": 2.82, "interface_dipole_eV": 2.09, "alignment": "straddling (type I), with the lower conduction edge in Te and the higher valence edge in Te"}, "standard_errors": {}, "definitions": {"valence_offset_eV": "The film's valence edge less the substrate's.", "conduction_offset_eV": "The film's conduction edge less the substrate's.", "work_of_separation_J_per_m2": "The energy to part the interface into two relaxed slabs, with the film still strained.", "shortest_distance_across_A": "The shortest distance between an atom of the substrate and one of the film.", "interface_dipole_eV": "How far joining raises the film's levels against the substrate's, from where a common vacuum level puts them."}, "search": ["the learned potential PET-MAD, with D3's dispersion, relaxed 32 placings, and has a work of separation of 0.50 J/m² for this one", "Te ends, before relaxing and in one cell of its face, in Te, Te at 1.0 Å, Te at 2.1 Å", "GaF₃ ends, before relaxing and in one cell of its face, in F₂, Ga₂F₂ at 0.9 Å, F₂ at 1.9 Å, F₂ at 2.6 Å"], "other_endings": [], "bonding": "shortest distance across 2.82 Å (Ga–Te, the film's atom first); contacts within 1.17 times their covalent radii and 0.7 Å of both atoms' shortest: Ga–Te 1.9 per nm² at 2.82–2.98 Å", "structure": {"cell_A": [[8.933, 0.0, 0.0], [0.0, 11.901, 0.0], [0.0, 0.0, 56.0]], "symbols": "Te Te Te Te Te Te Te Te Te Te Te Te Te Te Te Te Te Te Te Te Te Te Te Te Te Te Te Te Te Te Te Te Te Te Te Te Te Te Te Te Te Te Te Te Te Te Te Te Te Te Te Te Te Te Te Te Te Te Te Te Te Te Te Te Te Te Te Te Te Te Te Te F F Ga Ga F F F F F F Ga Ga F F F F F F Ga Ga F F F F F F Ga Ga F F F F F F Ga Ga F F F F F F Ga Ga F F F F F F Ga Ga F F F F F F Ga Ga F F F F F F Ga Ga F F F F F F Ga Ga F F F F F F Ga Ga F F F F F F Ga Ga F F F F F F Ga Ga F F F F F F Ga Ga F F F F F F Ga Ga F F F F F F Ga Ga F F F F F F Ga Ga F F F F F F Ga Ga F F F F F F Ga Ga F F F F F F Ga Ga F F F F F F Ga Ga F F F F", "substrate_atoms": 72, "positions_from_the_learned_potential_A": [[2.75, 11.79, 7.11], [1.07, 1.9, 8.02], [2.82, 3.88, 9.13], [0.57, 11.89, 11.03], [3.28, 1.98, 12.04], [0.59, 3.97, 13.07], [2.83, 0.0, 14.89], [1.05, 1.98, 15.91], [2.83, 3.97, 16.94], [0.59, 0.0, 18.75], [3.28, 1.98, 19.78], [0.59, 3.97, 20.81], [2.83, 0.0, 22.62], [1.05, 1.98, 23.65], [2.83, 3.98, 24.7], [0.46, 0.07, 26.48], [3.11, 2.05, 27.59], [0.33, 4.04, 28.52], [2.75, 5.84, 7.11], [1.07, 7.85, 8.02], [2.82, 9.83, 9.13], [0.57, 5.94, 11.03], [3.28, 7.93, 12.04], [0.59, 9.92, 13.07], [2.83, 5.95, 14.89], [1.05, 7.93, 15.91], [2.83, 9.92, 16.94], [0.59, 5.95, 18.75], [3.28, 7.93, 19.78], [0.59, 9.92, 20.81], [2.83, 5.95, 22.62], [1.05, 7.93, 23.65], [2.81, 9.92, 24.68], [0.47, 5.98, 26.51], [3.11, 8.02, 27.58], [0.46, 9.95, 28.44], [7.22, 11.79, 7.11], [5.54, 1.9, 8.02], [7.28, 3.88, 9.13], [5.04, 11.89, 11.03], [7.75, 1.98, 12.04], [5.06, 3.97, 13.07], [7.29, 0.0, 14.89], [5.52, 1.98, 15.91], [7.29, 3.97, 16.94], [5.06, 0.0, 18.75], [7.75, 1.98, 19.78], [5.06, 3.97, 20.81], [7.29, 0.0, 22.62], [5.52, 1.98, 23.65], [7.29, 3.97, 24.69], [4.88, 0.04, 26.56], [7.58, 2.06, 27.54], [4.84, 4.02, 28.56], [7.22, 5.84, 7.11], [5.54, 7.85, 8.02], [7.28, 9.83, 9.13], [5.04, 5.94, 11.03], [7.75, 7.93, 12.04], [5.06, 9.92, 13.07], [7.29, 5.95, 14.89], [5.52, 7.93, 15.91], [7.29, 9.92, 16.94], [5.06, 5.95, 18.75], [7.75, 7.93, 19.78], [5.06, 9.92, 20.81], [7.29, 5.95, 22.62], [5.52, 7.93, 23.65], [7.27, 9.92, 24.68], [4.91, 5.98, 26.58], [7.6, 8.01, 27.58], [4.89, 9.95, 28.53], [7.03, 1.93, 48.83], [6.25, 9.11, 48.89], [3.39, 0.46, 47.32], [6.4, 2.41, 47.3], [5.23, 0.94, 47.12], [1.56, 11.87, 47.21], [8.02, 11.36, 46.49], [3.89, 10.77, 46.47], [6.05, 9.37, 45.76], [7.28, 1.86, 45.74], [7.69, 0.29, 44.8], [4.68, 10.25, 44.81], [0.58, 0.8, 44.75], [5.85, 11.73, 44.78], [3.34, 11.2, 43.88], [8.17, 10.62, 43.89], [7.36, 1.21, 43.18], [5.52, 9.68, 43.19], [3.01, 0.17, 42.25], [5.99, 2.16, 42.25], [4.86, 0.65, 42.23], [1.17, 11.59, 42.27], [7.6, 11.04, 41.31], [3.48, 10.51, 41.31], [5.65, 9.0, 40.61], [6.79, 1.59, 40.62], [7.26, 0.03, 39.68], [4.28, 9.94, 39.68], [0.17, 0.51, 39.66], [5.41, 11.44, 39.7], [2.91, 10.89, 38.75], [7.73, 10.36, 38.74], [6.91, 0.91, 38.05], [5.07, 9.38, 38.06], [2.57, 11.78, 37.12], [5.54, 1.86, 37.12], [4.41, 0.36, 37.1], [0.72, 11.29, 37.14], [7.14, 10.76, 36.22], [0.08, 2.24, 36.21], [5.21, 8.68, 35.44], [6.34, 1.36, 35.44], [6.83, 11.66, 34.63], [3.87, 9.66, 34.56], [8.68, 0.19, 34.53], [4.98, 11.18, 34.56], [8.42, 2.6, 33.74], [7.23, 10.04, 33.74], [6.59, 0.56, 32.88], [4.69, 9.17, 32.85], [2.17, 11.6, 32.05], [5.24, 1.53, 32.07], [4.03, 0.08, 32.12], [0.37, 10.95, 32.04], [7.11, 10.17, 30.81], [8.38, 2.4, 30.78], [1.07, 9.86, 48.83], [0.3, 5.14, 48.89], [6.37, 8.39, 47.32], [0.44, 10.34, 47.3], [8.21, 8.87, 47.12], [4.53, 7.91, 47.21], [2.07, 7.4, 46.49], [6.87, 6.8, 46.47], [0.09, 5.41, 45.76], [1.33, 9.79, 45.74], [1.73, 8.22, 44.8], [7.66, 6.28, 44.81], [3.56, 8.74, 44.75], [8.83, 7.76, 44.78], [6.32, 7.23, 43.88], [2.21, 6.65, 43.89], [1.4, 9.14, 43.18], [8.5, 5.71, 43.19], [5.99, 8.11, 42.25], [0.03, 10.09, 42.25], [7.84, 8.59, 42.23], [4.15, 7.62, 42.27], [1.65, 7.07, 41.31], [6.46, 6.54, 41.31], [8.63, 5.03, 40.61], [0.83, 9.53, 40.62], [1.3, 7.96, 39.68], [7.26, 5.98, 39.68], [3.15, 8.44, 39.66], [8.39, 7.47, 39.7], [5.89, 6.92, 38.75], [1.77, 6.39, 38.74], [0.96, 8.85, 38.05], [8.05, 5.41, 38.06], [5.55, 7.81, 37.12], [8.52, 9.79, 37.12], [7.39, 8.29, 37.1], [3.7, 7.33, 37.14], [1.21, 6.77, 36.14], [3.02, 10.21, 36.13], [8.2, 4.7, 35.44], [0.37, 9.28, 35.44], [0.87, 7.71, 34.57], [6.85, 5.66, 34.57], [2.71, 8.17, 34.49], [7.97, 7.18, 34.54], [2.5, 10.5, 33.5], [1.27, 6.15, 33.55], [0.53, 8.53, 32.83], [7.64, 5.13, 32.84], [5.19, 7.58, 32.05], [8.04, 9.56, 32.17], [7.06, 7.94, 32.08], [3.36, 7.06, 32.16], [1.82, 5.94, 30.38], [2.23, 11.51, 30.3], [4.05, 5.9, 48.83], [3.28, 1.17, 48.89], [0.41, 4.43, 47.32], [3.42, 6.38, 47.3], [2.25, 4.9, 47.12], [7.51, 3.94, 47.21], [5.05, 3.43, 46.49], [0.91, 2.84, 46.47], [3.07, 1.44, 45.76], [4.3, 5.82, 45.74], [4.71, 4.26, 44.8], [1.71, 2.31, 44.81], [6.54, 4.77, 44.75], [2.87, 3.79, 44.78], [0.37, 3.27, 43.88], [5.19, 2.69, 43.89], [4.38, 5.18, 43.18], [2.54, 1.74, 43.19], [0.04, 4.14, 42.25], [3.01, 6.12, 42.25], [1.88, 4.62, 42.23], [7.13, 3.66, 42.27], [4.62, 3.1, 41.31], [0.5, 2.57, 41.31], [2.67, 1.06, 40.61], [3.81, 5.56, 40.62], [4.28, 3.99, 39.68], [1.3, 2.01, 39.68], [6.13, 4.47, 39.66], [2.44, 3.51, 39.7], [8.87, 2.95, 38.75], [4.75, 2.42, 38.74], [3.94, 4.88, 38.05], [2.1, 1.45, 38.06], [8.52, 3.84, 37.12], [2.57, 5.83, 37.12], [1.44, 4.32, 37.1], [6.68, 3.36, 37.14], [4.18, 2.78, 36.13], [6.01, 6.25, 36.13], [2.28, 0.73, 35.44], [3.35, 5.3, 35.43], [3.85, 3.72, 34.55], [0.9, 1.69, 34.64], [5.69, 4.18, 34.51], [2.01, 3.21, 34.54], [5.49, 6.51, 33.52], [4.26, 2.17, 33.51], [3.52, 4.53, 32.8], [1.62, 1.24, 32.88], [8.15, 3.47, 32.16], [2.19, 5.59, 32.06], [1.0, 4.1, 32.02], [6.27, 3.12, 32.13], [5.03, 1.67, 30.33], [5.22, 7.26, 30.32]], "relaxed_positions_A": [[2.75, 11.79, 7.11], [1.07, 1.9, 8.02], [2.82, 3.88, 9.13], [0.57, 11.89, 11.03], [3.28, 1.98, 12.04], [0.59, 3.97, 13.07], [2.83, 0.0, 14.89], [1.05, 1.98, 15.91], [2.83, 3.97, 16.94], [0.59, 0.0, 18.75], [3.28, 1.98, 19.78], [0.59, 3.97, 20.81], [2.83, 0.0, 22.62], [1.05, 1.98, 23.65], [2.79, 3.98, 24.68], [0.41, 0.03, 26.84], [3.2, 2.08, 27.48], [0.33, 4.03, 28.58], [2.75, 5.84, 7.11], [1.07, 7.85, 8.02], [2.82, 9.83, 9.13], [0.57, 5.94, 11.03], [3.28, 7.93, 12.04], [0.59, 9.92, 13.07], [2.83, 5.95, 14.89], [1.05, 7.93, 15.91], [2.83, 9.92, 16.94], [0.59, 5.95, 18.75], [3.28, 7.93, 19.78], [0.59, 9.92, 20.81], [2.83, 5.95, 22.62], [1.05, 7.93, 23.65], [2.79, 9.93, 24.69], [0.43, 6.03, 26.59], [3.31, 7.99, 27.52], [0.51, 9.69, 28.75], [7.22, 11.79, 7.11], [5.54, 1.9, 8.02], [7.28, 3.88, 9.13], [5.04, 11.89, 11.03], [7.75, 1.98, 12.04], [5.06, 3.97, 13.07], [7.29, 0.0, 14.89], [5.52, 1.98, 15.91], [7.29, 3.97, 16.94], [5.06, 0.0, 18.75], [7.75, 1.98, 19.78], [5.06, 3.97, 20.81], [7.29, 0.0, 22.62], [5.52, 1.98, 23.65], [7.28, 3.97, 24.68], [4.96, 0.1, 26.49], [7.54, 2.01, 27.57], [4.88, 4.11, 28.42], [7.22, 5.84, 7.11], [5.54, 7.85, 8.02], [7.28, 9.83, 9.13], [5.04, 5.94, 11.03], [7.75, 7.93, 12.04], [5.06, 9.92, 13.07], [7.29, 5.95, 14.89], [5.52, 7.93, 15.91], [7.29, 9.92, 16.94], [5.06, 5.95, 18.75], [7.75, 7.93, 19.78], [5.06, 9.92, 20.81], [7.29, 5.95, 22.62], [5.52, 7.93, 23.65], [7.26, 9.93, 24.69], [5.01, 6.03, 26.39], [7.55, 7.93, 27.61], [5.0, 9.96, 28.5], [7.32, 2.19, 48.27], [6.54, 9.37, 48.33], [3.68, 0.72, 46.76], [6.68, 2.67, 46.74], [5.52, 1.2, 46.56], [1.84, 12.14, 46.65], [8.31, 11.63, 45.93], [4.18, 11.03, 45.91], [6.34, 9.64, 45.19], [7.57, 2.12, 45.18], [7.97, 0.55, 44.24], [4.97, 10.51, 44.24], [0.87, 1.06, 44.19], [6.14, 11.99, 44.22], [3.63, 11.46, 43.32], [8.46, 10.88, 43.33], [7.65, 1.47, 42.62], [5.81, 9.94, 42.63], [3.3, 0.44, 41.69], [6.28, 2.42, 41.69], [5.15, 0.92, 41.67], [1.46, 11.85, 41.71], [7.89, 11.3, 40.75], [3.77, 10.77, 40.75], [5.93, 9.26, 40.05], [7.07, 1.86, 40.06], [7.54, 0.29, 39.12], [4.56, 10.21, 39.12], [0.46, 0.77, 39.1], [5.7, 11.7, 39.14], [3.2, 11.15, 38.18], [8.01, 10.62, 38.18], [7.2, 1.18, 37.49], [5.36, 9.64, 37.5], [2.86, 12.04, 36.55], [5.83, 2.12, 36.56], [4.7, 0.62, 36.54], [1.01, 11.56, 36.58], [7.43, 10.99, 35.68], [0.38, 2.53, 35.68], [5.49, 8.94, 34.91], [6.65, 1.55, 34.96], [7.17, 11.86, 34.05], [4.16, 9.91, 33.99], [9.0, 0.5, 34.08], [5.32, 11.38, 34.04], [8.74, 2.98, 33.2], [7.6, 10.32, 33.1], [6.94, 0.95, 32.48], [4.94, 9.38, 32.32], [2.44, 11.89, 31.58], [5.59, 1.7, 31.52], [4.31, 0.33, 31.72], [0.63, 11.38, 31.68], [6.97, 11.03, 30.62], [8.9, 2.11, 30.69], [1.36, 10.12, 48.27], [0.59, 5.4, 48.33], [6.65, 8.66, 46.76], [0.73, 10.61, 46.74], [8.5, 9.13, 46.56], [4.82, 8.17, 46.65], [2.36, 7.66, 45.93], [7.16, 7.07, 45.91], [0.38, 5.67, 45.19], [1.61, 10.05, 45.18], [2.02, 8.49, 44.24], [7.95, 6.54, 44.24], [3.85, 9.0, 44.19], [9.12, 8.02, 44.22], [6.61, 7.5, 43.32], [2.5, 6.92, 43.33], [1.69, 9.41, 42.62], [8.78, 5.97, 42.63], [6.28, 8.37, 41.69], [0.32, 10.35, 41.69], [8.13, 8.85, 41.67], [4.43, 7.89, 41.71], [1.93, 7.33, 40.75], [6.75, 6.8, 40.75], [8.91, 5.29, 40.05], [1.12, 9.79, 40.06], [1.59, 8.22, 39.12], [7.54, 6.24, 39.12], [3.44, 8.7, 39.1], [8.68, 7.74, 39.14], [6.18, 7.18, 38.18], [2.06, 6.65, 38.18], [1.25, 9.11, 37.49], [8.34, 5.68, 37.5], [5.83, 8.07, 36.55], [8.81, 10.06, 36.56], [7.68, 8.55, 36.54], [3.99, 7.59, 36.58], [1.53, 7.05, 35.56], [3.33, 10.48, 35.6], [8.5, 5.0, 34.93], [0.67, 9.54, 34.92], [1.13, 8.03, 33.93], [7.18, 5.92, 33.96], [2.99, 8.44, 33.96], [8.25, 7.45, 33.98], [2.76, 10.76, 33.02], [1.55, 6.42, 33.04], [0.73, 8.85, 32.28], [7.95, 5.33, 32.29], [5.45, 7.79, 31.48], [8.29, 10.02, 31.3], [7.22, 8.41, 31.3], [3.58, 7.38, 31.57], [1.72, 6.36, 29.99], [2.49, 11.67, 29.85], [4.34, 6.16, 48.27], [3.56, 1.44, 48.33], [0.7, 4.69, 46.76], [3.71, 6.64, 46.74], [2.54, 5.17, 46.56], [7.8, 4.2, 46.65], [5.33, 3.69, 45.93], [1.2, 3.1, 45.91], [3.36, 1.7, 45.19], [4.59, 6.09, 45.18], [5.0, 4.52, 44.24], [1.99, 2.57, 44.24], [6.83, 5.03, 44.19], [3.16, 4.05, 44.22], [0.65, 3.53, 43.32], [5.48, 2.95, 43.33], [4.67, 5.44, 42.62], [2.83, 2.01, 42.63], [0.32, 4.4, 41.69], [3.3, 6.39, 41.69], [2.17, 4.88, 41.67], [7.41, 3.92, 41.71], [4.91, 3.37, 40.75], [0.79, 2.83, 40.75], [2.96, 1.32, 40.05], [4.1, 5.82, 40.06], [4.57, 4.26, 39.12], [1.59, 2.27, 39.12], [6.41, 4.73, 39.1], [2.72, 3.77, 39.14], [9.15, 3.22, 38.18], [5.04, 2.69, 38.18], [4.22, 5.14, 37.49], [2.38, 1.71, 37.5], [8.81, 4.11, 36.55], [2.85, 6.09, 36.56], [1.72, 4.59, 36.54], [6.97, 3.62, 36.58], [4.51, 3.06, 35.57], [6.33, 6.52, 35.57], [2.54, 1.04, 34.93], [3.69, 5.56, 34.92], [4.16, 4.01, 33.97], [1.17, 2.03, 34.05], [6.0, 4.46, 33.95], [2.34, 3.52, 34.07], [5.83, 6.84, 33.01], [4.61, 2.52, 32.9], [3.82, 4.91, 32.3], [2.03, 1.56, 32.42], [8.51, 3.68, 31.44], [2.44, 5.88, 31.51], [1.41, 4.29, 31.56], [6.63, 3.31, 31.4], [5.31, 1.65, 29.8], [5.57, 6.79, 30.04]], "largest_force_eV_per_A": 0.079}, "notes_on_the_results": {"warnings": ["The joined cell has rearranged, moving an atom of F in GaF₃ by 1.8 Å, and another search could end elsewhere.", "The calculated cell of GaF₃ differs in shape from its measured one by over 5%, so the fit and the strains may not be the real crystal's."]}, "run_times": ["structure search with the learned potential PET-MAD and D3 (240 atoms): 1,165 s on 16 vCPUs (AMD EPYC).", "r²SCAN+rVV10 potentials and edges of a bulk crystal in our DFT code, 2 runs (3 to 8 atoms): 4 to 7 s each on 16 vCPUs (AMD EPYC).", "HSE06 band edges of a bulk crystal in our DFT code, 2 runs (3 to 8 atoms): 7 to 15 s each on 16 vCPUs (AMD EPYC, Intel Xeon).", "r²SCAN+rVV10 relaxation of a slab in our DFT code, 5 runs (72 to 240 atoms): 98 to 3,745 s each on 16 vCPUs (AMD EPYC, Intel Xeon).", "r²SCAN+rVV10 single point of a slab in our DFT code (240 atoms): 584 s on 60 vCPUs (Intel Xeon).", "r²SCAN+rVV10 single point of a slab in our DFT code, 2 runs (72 to 168 atoms): 66 to 190 s each on 16 vCPUs (AMD EPYC, Intel Xeon)."]}